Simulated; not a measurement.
{"material": "amorphous Hf₀.₇Nb₀.₃O₁.₅₆N₀.₃₉ on GaN", "family": "amorphous insulators on GaN and silicon carbide", "design": {"channel": "GaN", "host": "Hf", "guest": "Nb", "share": 0.3, "nitrogen": 0.2}, "what": "one periodic stack of amorphous Hf₀.₇Nb₀.₃O₁.₅₆N₀.₃₉ and GaN(0001), with two interfaces", "formula": "Ga120Hf25Nb11H18N135O64", "method": "Quenched from the melt with the learned potential PET-MAD, and partly relaxed in r²SCAN with the channel's inner planes held. The barriers use this stack's line-up, HSE06 edges for the channel, and dielectric-dependent PBE0 edges for the vibrating glass. The channel is two mirrored halves, whose backs are capped with hydrogen and face each other across a gap.", "check_against_measurements": {"summary": "Barriers for holes were compared with 18 photoemission values from three groups, mostly of simple oxides on GaN. A change of insulator within one group's values was 0.63 eV off, against 1.03 eV for predicting no change, but among the metal oxides alone it was hardly better than predicting no change. Barriers for electrons failed the same check (1.6 eV off, no better than no change), and oxynitrides, the interface's own dipole and the other properties are unchecked.", "properties": {"barrier for holes": {"bar": "missed, with an error in a change of 0.63 eV, where 0.5 was allowed and predicting no change gives 1.03", "least_change_taken_as_resolved": "0.65 eV"}}, "failed": {"barrier for electrons": "an error in a change of 1.63 eV, against a bar of 0.50 and 1.60 for predicting no change"}}, "known_limit": "Against 12 measured cases on GaN and SiC, ten of this method's conduction edges were within about 0.8 eV, as often high as low. MgO's was about 3 eV too low, and that of an oxide of Al and Ti 1.5 eV too high. So a change in the barrier for electrons between insulators was no better than predicting none.", "caveats": ["By our own rule, a cell is partly crystallised if its cations' strongest Bragg peak is over half a perfect crystal's. Glassy ones have 0.15 to 0.4 of it, and some lie between.", "The hybrid's gaps of these glasses can miss those of real films by about 2 eV either way. Silica's is 9.9 eV against a measured 8.9 (Afanas'ev and Stesmans, 2000), and MgO's barriers on GaN are 2.3 eV for holes and 0.1 for electrons, against a measured 1.2 and 2.8 (Supardan and colleagues, 2019)."], "against_photoemission": "This very pair wasn't compared. In the check's HfO₂ on GaN, the barrier for holes is 0.31 eV above the median of 2 series of measurements (whose values span 1.3 eV). Nitrogen moves the valence edge, and this design may miss by another amount.", "quench_ps": 13.8, "partly_crystallised": false, "strongest_bragg_peak_of_the_cations": 0.303, "barriers_ev": {"electrons": 0.833, "holes": 0.12}, "r2scan_gap_at_one_k_point_ev": 2.115, "largest_force_left_ev_angstrom": 0.069, "structure_from_learned_potential": {"lattice_angstrom": [[9.567, 5.524, 0.0], [-9.567, 5.524, 0.0], [0.0, 0.0, 44.459]], "sites_fractional": [["Ga", 0.9987, 0.4959, 0.6298], ["Ga", 0.1637, 0.8363, 0.6318], ["Ga", 0.994, 0.997, 0.6276], ["Ga", 0.1692, 0.3375, 0.6317], ["Ga", 0.3327, 0.67, 0.6314], ["Ga", 0.3311, 0.1697, 0.6301], ["Ga", 0.4972, 0.5033, 0.6318], ["Ga", 0.6618, 0.833, 0.6288], ["Ga", 0.4984, 0.0053, 0.6304], ["Ga", 0.6624, 0.3341, 0.6313], ["Ga", 0.832, 0.6677, 0.6292], ["Ga", 0.8358, 0.1673, 0.6295], ["N", 0.1645, 0.6683, 0.6174], ["N", 0.33, 0.0014, 0.6167], ["N", 0.1636, 0.1682, 0.6168], ["N", 0.3331, 0.5038, 0.6167], ["N", 0.4959, 0.8376, 0.616], ["N", 0.4971, 0.3364, 0.6165], ["N", 0.6644, 0.6663, 0.6162], ["N", 0.8296, 0.9995, 0.6146], ["N", 0.6679, 0.1697, 0.6173], ["N", 0.8312, 0.4977, 0.6166], ["N", 0.9981, 0.8323, 0.6153], ["N", 0.0024, 0.3337, 0.6158], ["Ga", 0.1668, 0.6672, 0.5731], ["Ga", 0.3325, 0.9997, 0.5727], ["Ga", 0.1667, 0.1676, 0.5726], ["Ga", 0.3335, 0.5006, 0.5728], ["Ga", 0.4991, 0.8337, 0.5724], ["Ga", 0.4998, 0.3342, 0.5727], ["Ga", 0.666, 0.6662, 0.5724], ["Ga", 0.8327, 1.0, 0.5716], ["Ga", 0.6669, 0.1672, 0.5728], ["Ga", 0.833, 0.4992, 0.5726], ["Ga", 0.0001, 0.8328, 0.5719], ["Ga", 0.0009, 0.3335, 0.5723], ["N", 0.0, 0.5, 0.5583], ["N", 0.1667, 0.8333, 0.5583], ["N", 0.0, 0.0, 0.5583], ["N", 0.1667, 0.3333, 0.5583], ["N", 0.3333, 0.6667, 0.5583], ["N", 0.3333, 0.1667, 0.5583], ["N", 0.5, 0.5, 0.5583], ["N", 0.6667, 0.8333, 0.5583], ["N", 0.5, 0.0, 0.5583], ["N", 0.6667, 0.3333, 0.5583], ["N", 0.8333, 0.6667, 0.5583], ["N", 0.8333, 0.1667, 0.5583], ["Ga", 0.0, 0.5, 0.5143], ["Ga", 0.1667, 0.8333, 0.5143], ["Ga", 0.0, 0.0, 0.5143], ["Ga", 0.1667, 0.3333, 0.5143], ["Ga", 0.3333, 0.6667, 0.5143], ["Ga", 0.3333, 0.1667, 0.5143], ["Ga", 0.5, 0.5, 0.5143], ["Ga", 0.6667, 0.8333, 0.5143], ["Ga", 0.5, 0.0, 0.5143], ["Ga", 0.6667, 0.3333, 0.5143], ["Ga", 0.8333, 0.6667, 0.5143], ["Ga", 0.8333, 0.1667, 0.5143], ["N", 0.1667, 0.6667, 0.4999], ["N", 0.3333, 1.0, 0.4999], ["N", 0.1667, 0.1667, 0.4999], ["N", 0.3333, 0.5, 0.4999], ["N", 0.5, 0.8333, 0.4999], ["N", 0.5, 0.3333, 0.4999], ["N", 0.6667, 0.6667, 0.4999], ["N", 0.8333, 1.0, 0.4999], ["N", 0.6667, 0.1667, 0.4999], ["N", 0.8333, 0.5, 0.4999], ["N", 0.0, 0.8333, 0.4999], ["N", 1.0, 0.3333, 0.4999], ["Ga", 0.1667, 0.6667, 0.4558], ["Ga", 0.3333, 1.0, 0.4558], ["Ga", 0.1667, 0.1667, 0.4558], ["Ga", 0.3333, 0.5, 0.4558], ["Ga", 0.5, 0.8333, 0.4558], ["Ga", 0.5, 0.3333, 0.4558], ["Ga", 0.6667, 0.6667, 0.4558], ["Ga", 0.8333, 1.0, 0.4558], ["Ga", 0.6667, 0.1667, 0.4558], ["Ga", 0.8333, 0.5, 0.4558], ["Ga", 0.0, 0.8333, 0.4558], ["Ga", 1.0, 0.3333, 0.4558], ["N", 0.0, 0.5, 0.4414], ["N", 0.1667, 0.8333, 0.4414], ["N", 0.0, 0.0, 0.4414], ["N", 0.1667, 0.3333, 0.4414], ["N", 0.3333, 0.6667, 0.4414], ["N", 0.3333, 0.1667, 0.4414], ["N", 0.5, 0.5, 0.4414], ["N", 0.6667, 0.8333, 0.4414], ["N", 0.5, 0.0, 0.4414], ["N", 0.6667, 0.3333, 0.4414], ["N", 0.8333, 0.6667, 0.4414], ["N", 0.8333, 0.1667, 0.4414], ["Ga", 0.0, 0.5, 0.3974], ["Ga", 0.1667, 0.8333, 0.3974], ["Ga", 0.0, 0.0, 0.3974], ["Ga", 0.1667, 0.3333, 0.3974], ["Ga", 0.3333, 0.6667, 0.3974], ["Ga", 0.3333, 0.1667, 0.3974], ["Ga", 0.5, 0.5, 0.3974], ["Ga", 0.6667, 0.8333, 0.3974], ["Ga", 0.5, 0.0, 0.3974], ["Ga", 0.6667, 0.3333, 0.3974], ["Ga", 0.8333, 0.6667, 0.3974], ["Ga", 0.8333, 0.1667, 0.3974], ["N", 0.1667, 0.6667, 0.383], ["N", 0.3333, 1.0, 0.383], ["N", 0.1667, 0.1667, 0.383], ["N", 0.3333, 0.5, 0.383], ["N", 0.5, 0.8333, 0.383], ["N", 0.5, 0.3333, 0.383], ["N", 0.6667, 0.6667, 0.383], ["N", 0.8333, 1.0, 0.383], ["N", 0.6667, 0.1667, 0.383], ["N", 0.8333, 0.5, 0.383], ["N", 0.0, 0.8333, 0.383], ["N", 1.0, 0.3333, 0.383], ["H", 0.3333, 1.0, 0.3601], ["H", 0.1667, 0.1667, 0.3601], ["H", 0.3333, 0.5, 0.3601], ["H", 0.5, 0.8333, 0.3601], ["H", 0.6667, 0.6667, 0.3601], ["H", 0.6667, 0.1667, 0.3601], ["H", 0.8333, 0.5, 0.3601], ["H", 0.0, 0.8333, 0.3601], ["H", 1.0, 0.3333, 0.3601], ["Ga", 0.9901, 0.4991, 0.001], ["Ga", 0.1631, 0.8325, 0.9986], ["Ga", 0.9995, 0.0016, 0.001], ["Ga", 0.1655, 0.3368, 0.0025], ["Ga", 0.3264, 0.6617, 0.9986], ["Ga", 0.3282, 0.165, 0.002], ["Ga", 0.4987, 0.4999, 0.0024], ["Ga", 0.6645, 0.8347, 0.9991], ["Ga", 0.4983, 0.0023, 0.9997], ["Ga", 0.6623, 0.3363, 1.0], ["Ga", 0.8304, 0.6687, 0.9997], ["Ga", 0.8343, 0.1715, 0.0015], ["N", 0.1619, 0.6662, 0.0136], ["N", 0.3297, 0.9954, 0.0143], ["N", 0.1627, 0.1672, 0.0156], ["N", 0.3326, 0.5025, 0.0154], ["N", 0.4951, 0.8319, 0.0124], ["N", 0.4952, 0.3323, 0.0157], ["N", 0.664, 0.6702, 0.0149], ["N", 0.8311, 0.0003, 0.0138], ["N", 0.6654, 0.1679, 0.0145], ["N", 0.8273, 0.5024, 0.0153], ["N", 0.0007, 0.8361, 0.0142], ["N", 0.9979, 0.3371, 0.0153], ["Ga", 0.1663, 0.6669, 0.0579], ["Ga", 0.3327, 0.9986, 0.0583], ["Ga", 0.1663, 0.1665, 0.0591], ["Ga", 0.3336, 0.501, 0.0589], ["Ga", 0.4993, 0.8329, 0.0575], ["Ga", 0.4999, 0.3333, 0.059], ["Ga", 0.6669, 0.6676, 0.0585], ["Ga", 0.8329, 0.9996, 0.0583], ["Ga", 0.6663, 0.167, 0.0584], ["Ga", 0.8324, 0.5004, 0.0586], ["Ga", 0.0006, 0.8335, 0.0583], ["Ga", 0.9997, 0.3341, 0.059], ["N", 0.0, 0.5, 0.0728], ["N", 0.1667, 0.8333, 0.0728], ["N", 0.0, 0.0, 0.0728], ["N", 0.1667, 0.3333, 0.0728], ["N", 0.3333, 0.6667, 0.0728], ["N", 0.3333, 0.1667, 0.0728], ["N", 0.5, 0.5, 0.0728], ["N", 0.6667, 0.8333, 0.0728], ["N", 0.5, 0.0, 0.0728], ["N", 0.6667, 0.3333, 0.0728], ["N", 0.8333, 0.6667, 0.0728], ["N", 0.8333, 0.1667, 0.0728], ["Ga", 0.0, 0.5, 0.1168], ["Ga", 0.1667, 0.8333, 0.1168], ["Ga", 0.0, 0.0, 0.1168], ["Ga", 0.1667, 0.3333, 0.1168], ["Ga", 0.3333, 0.6667, 0.1168], ["Ga", 0.3333, 0.1667, 0.1168], ["Ga", 0.5, 0.5, 0.1168], ["Ga", 0.6667, 0.8333, 0.1168], ["Ga", 0.5, 0.0, 0.1168], ["Ga", 0.6667, 0.3333, 0.1168], ["Ga", 0.8333, 0.6667, 0.1168], ["Ga", 0.8333, 0.1667, 0.1168], ["N", 0.1667, 0.6667, 0.1312], ["N", 0.3333, 1.0, 0.1312], ["N", 0.1667, 0.1667, 0.1312], ["N", 0.3333, 0.5, 0.1312], ["N", 0.5, 0.8333, 0.1312], ["N", 0.5, 0.3333, 0.1312], ["N", 0.6667, 0.6667, 0.1312], ["N", 0.8333, 1.0, 0.1312], ["N", 0.6667, 0.1667, 0.1312], ["N", 0.8333, 0.5, 0.1312], ["N", 0.0, 0.8333, 0.1312], ["N", 1.0, 0.3333, 0.1312], ["Ga", 0.1667, 0.6667, 0.1753], ["Ga", 0.3333, 1.0, 0.1753], ["Ga", 0.1667, 0.1667, 0.1753], ["Ga", 0.3333, 0.5, 0.1753], ["Ga", 0.5, 0.8333, 0.1753], ["Ga", 0.5, 0.3333, 0.1753], ["Ga", 0.6667, 0.6667, 0.1753], ["Ga", 0.8333, 1.0, 0.1753], ["Ga", 0.6667, 0.1667, 0.1753], ["Ga", 0.8333, 0.5, 0.1753], ["Ga", 0.0, 0.8333, 0.1753], ["Ga", 1.0, 0.3333, 0.1753], ["N", 0.0, 0.5, 0.1896], ["N", 0.1667, 0.8333, 0.1896], ["N", 0.0, 0.0, 0.1896], ["N", 0.1667, 0.3333, 0.1896], ["N", 0.3333, 0.6667, 0.1896], ["N", 0.3333, 0.1667, 0.1896], ["N", 0.5, 0.5, 0.1896], ["N", 0.6667, 0.8333, 0.1896], ["N", 0.5, 0.0, 0.1896], ["N", 0.6667, 0.3333, 0.1896], ["N", 0.8333, 0.6667, 0.1896], ["N", 0.8333, 0.1667, 0.1896], ["Ga", 0.0, 0.5, 0.2337], ["Ga", 0.1667, 0.8333, 0.2337], ["Ga", 0.0, 0.0, 0.2337], ["Ga", 0.1667, 0.3333, 0.2337], ["Ga", 0.3333, 0.6667, 0.2337], ["Ga", 0.3333, 0.1667, 0.2337], ["Ga", 0.5, 0.5, 0.2337], ["Ga", 0.6667, 0.8333, 0.2337], ["Ga", 0.5, 0.0, 0.2337], ["Ga", 0.6667, 0.3333, 0.2337], ["Ga", 0.8333, 0.6667, 0.2337], ["Ga", 0.8333, 0.1667, 0.2337], ["N", 0.1667, 0.6667, 0.2481], ["N", 0.3333, 1.0, 0.2481], ["N", 0.1667, 0.1667, 0.2481], ["N", 0.3333, 0.5, 0.2481], ["N", 0.5, 0.8333, 0.2481], ["N", 0.5, 0.3333, 0.2481], ["N", 0.6667, 0.6667, 0.2481], ["N", 0.8333, 1.0, 0.2481], ["N", 0.6667, 0.1667, 0.2481], ["N", 0.8333, 0.5, 0.2481], ["N", 0.0, 0.8333, 0.2481], ["N", 1.0, 0.3333, 0.2481], ["H", 0.3333, 1.0, 0.271], ["H", 0.1667, 0.1667, 0.271], ["H", 0.3333, 0.5, 0.271], ["H", 0.5, 0.8333, 0.271], ["H", 0.6667, 0.6667, 0.271], ["H", 0.6667, 0.1667, 0.271], ["H", 0.8333, 0.5, 0.271], ["H", 0.0, 0.8333, 0.271], ["H", 1.0, 0.3333, 0.271], ["Nb", 0.0334, 0.1846, 0.9371], ["Nb", 0.434, 0.7375, 0.8853], ["O", 0.6238, 0.3277, 0.6724], ["O", 0.0892, 0.6711, 0.7323], ["Nb", 0.9127, 0.1419, 0.8646], ["O", 0.4769, 0.6959, 0.7238], ["O", 0.0169, 0.7362, 0.7803], ["O", 0.4952, 0.5647, 0.7843], ["Hf", 0.6821, 0.0332, 0.9336], ["Hf", 0.0974, 0.8701, 0.8146], ["Nb", 0.5573, 0.1034, 0.873], ["O", 0.3681, 0.4169, 0.7318], ["O", 0.7897, 0.882, 0.7302], ["Hf", 0.7517, 0.3464, 0.8176], ["Hf", 0.6627, 0.5208, 0.6982], ["N", 0.3936, 0.0721, 0.8931], ["N", 0.9374, 0.4101, 0.7892], ["N", 0.4643, 0.6176, 0.9091], ["Nb", 0.8126, 0.9832, 0.6927], ["O", 0.1388, 0.4779, 0.8346], ["O", 0.3072, 0.0741, 0.7233], ["O", 0.8537, 0.1728, 0.9592], ["O", 0.4103, 0.6497, 0.849], ["O", 0.2939, 0.9312, 0.7883], ["Hf", 0.9174, 0.5487, 0.7615], ["O", 0.0069, 0.4713, 0.9043], ["O", 0.0496, 0.1642, 0.838], ["O", 0.3355, 0.315, 0.8469], ["O", 0.9997, 0.4831, 0.6721], ["N", 0.828, 0.7015, 0.9589], ["O", 0.966, 0.4984, 0.9591], ["O", 0.1245, 0.9922, 0.9007], ["Hf", 0.9576, 0.0053, 0.758], ["O", 0.6869, 0.0304, 0.7123], ["O", 0.1502, 0.7579, 0.8424], ["N", 0.0291, 0.1431, 0.7193], ["O", 0.8792, 0.1715, 0.6701], ["N", 0.1507, 0.2648, 0.9026], ["N", 0.864, 0.2556, 0.8429], ["Hf", 0.2105, 0.8747, 0.7471], ["O", 0.8309, 0.6461, 0.6708], ["Nb", 0.0104, 0.3014, 0.8056], ["Hf", 0.0135, 0.3147, 0.7021], ["Hf", 0.2096, 0.8878, 0.8792], ["N", 0.1982, 0.3485, 0.7931], ["N", 0.6782, 0.2014, 0.9082], ["O", 0.1361, 0.8039, 0.9548], ["Nb", 0.8168, 0.6357, 0.8711], ["O", 0.4165, 0.3145, 0.9128], ["O", 0.353, 0.6854, 0.6728], ["O", 0.3215, 0.1638, 0.6719], ["Nb", 0.715, 0.1377, 0.7534], ["O", 0.718, 0.4554, 0.7821], ["O", 0.3594, 0.8676, 0.7257], ["Hf", 0.0017, 0.6446, 0.692], ["O", 0.0165, 0.7222, 0.8974], ["O", 0.5008, 0.5127, 0.9605], ["O", 0.7726, 0.9679, 0.852], ["O", 0.571, 0.1486, 0.7336], ["Hf", 0.5227, 0.4181, 0.7631], ["O", 0.2218, 0.0334, 0.8446], ["Hf", 0.8014, 0.4017, 0.9273], ["Hf", 0.6637, 0.6794, 0.9349], ["O", 0.5782, 0.8012, 0.8065], ["N", 0.1653, 0.3322, 0.9602], ["O", 0.2854, 0.6274, 0.9573], ["O", 0.6531, 0.6069, 0.737], ["O", 0.1911, 0.3625, 0.6734], ["N", 0.6642, 0.8541, 0.6704], ["O", 0.6465, 0.1532, 0.7923], ["Hf", 0.3389, 0.4308, 0.9308], ["O", 0.6624, 0.8483, 0.9552], ["O", 0.1341, 0.8301, 0.673], ["O", 0.8932, 0.1343, 0.778], ["O", 0.0521, 0.9108, 0.7309], ["N", 0.4045, 0.2495, 0.7882], ["O", 0.4734, 0.9485, 0.8436], ["Hf", 0.1394, 0.637, 0.9348], ["O", 0.7325, 0.5176, 0.9059], ["O", 0.489, 0.026, 0.6729], ["O", 0.864, 0.2909, 0.7324], ["O", 0.8652, 0.095, 0.9076], ["Hf", 0.0651, 0.5621, 0.863], ["N", 0.8669, 0.5212, 0.8487], ["Nb", 0.2552, 0.2155, 0.8103], ["O", 0.8325, 0.5256, 0.7199], ["Hf", 0.4885, 0.857, 0.698], ["O", 0.3229, 0.1409, 0.9617], ["O", 0.5725, 0.9283, 0.896], ["O", 0.4998, 0.5177, 0.6739], ["Hf", 0.2705, 0.1894, 0.8822], ["O", 0.1719, 0.4851, 0.7206], ["Hf", 0.7414, 0.8079, 0.8275], ["Nb", 0.4786, 0.1701, 0.6997], ["O", 0.103, 0.0327, 0.7897], ["O", 0.814, 0.7889, 0.9036], ["Hf", 0.9848, 0.841, 0.9318], ["O", 0.9268, 0.8104, 0.8414], ["N", 0.6527, 0.3345, 0.9584], ["O", 0.6663, 0.628, 0.8503], ["O", 0.5962, 0.9338, 0.7618], ["Hf", 0.6188, 0.7533, 0.7604], ["Hf", 0.4818, 0.1827, 0.9368], ["Hf", 0.4653, 0.9075, 0.7993], ["O", 0.013, 0.0166, 0.9568], ["Hf", 0.1384, 0.0598, 0.6989], ["O", 0.3213, 0.7071, 0.7892], ["Hf", 0.3324, 0.5596, 0.8096], ["Nb", 0.3388, 0.5163, 0.704], ["N", 0.2547, 0.7218, 0.8938], ["O", 0.9763, 0.9792, 0.6693], ["O", 0.5363, 0.3427, 0.7213], ["O", 0.5182, 0.0248, 0.9572], ["O", 0.594, 0.2496, 0.8475], ["O", 0.8098, 0.8338, 0.7846]]}, "structure_after_r2scan": {"lattice_angstrom": [[9.567, 5.524, 0.0], [-9.567, 5.524, 0.0], [0.0, 0.0, 44.459]], "sites_fractional": [["Ga", 0.0021, 0.4959, 0.6302], ["Ga", 0.1671, 0.8369, 0.632], ["Ga", 0.9974, 0.9965, 0.6272], ["Ga", 0.1732, 0.3376, 0.6319], ["Ga", 0.3365, 0.6696, 0.6323], ["Ga", 0.3353, 0.1693, 0.6307], ["Ga", 0.5009, 0.5026, 0.6321], ["Ga", 0.6657, 0.8323, 0.6292], ["Ga", 0.502, 0.0039, 0.6311], ["Ga", 0.6655, 0.3325, 0.6316], ["Ga", 0.8349, 0.6667, 0.6295], ["Ga", 0.8405, 0.167, 0.6302], ["N", 0.1686, 0.6691, 0.6179], ["N", 0.3343, 0.0014, 0.6169], ["N", 0.1676, 0.168, 0.6169], ["N", 0.3372, 0.5044, 0.6169], ["N", 0.4993, 0.8368, 0.6164], ["N", 0.5004, 0.3358, 0.6167], ["N", 0.6676, 0.6654, 0.6163], ["N", 0.8327, 0.9994, 0.6146], ["N", 0.6716, 0.1685, 0.6176], ["N", 0.834, 0.4968, 0.6167], ["N", 0.001, 0.831, 0.6152], ["N", 0.0059, 0.3338, 0.6161], ["Ga", 0.1675, 0.6675, 0.5734], ["Ga", 0.3332, 0.9998, 0.5729], ["Ga", 0.1674, 0.1679, 0.5727], ["Ga", 0.3341, 0.5009, 0.5731], ["Ga", 0.4993, 0.8337, 0.5728], ["Ga", 0.5001, 0.3342, 0.5729], ["Ga", 0.6664, 0.666, 0.5726], ["Ga", 0.8328, 0.0, 0.5717], ["Ga", 0.6674, 0.167, 0.5731], ["Ga", 0.8332, 0.4991, 0.5728], ["Ga", 0.0003, 0.8324, 0.5719], ["Ga", 0.0012, 0.3335, 0.5725], ["N", 0.0, 0.5, 0.5583], ["N", 0.1667, 0.8333, 0.5583], ["N", 0.0, 0.0, 0.5583], ["N", 0.1667, 0.3333, 0.5583], ["N", 0.3333, 0.6667, 0.5583], ["N", 0.3333, 0.1667, 0.5583], ["N", 0.5, 0.5, 0.5583], ["N", 0.6667, 0.8333, 0.5583], ["N", 0.5, 0.0, 0.5583], ["N", 0.6667, 0.3333, 0.5583], ["N", 0.8333, 0.6667, 0.5583], ["N", 0.8333, 0.1667, 0.5583], ["Ga", 0.0, 0.5, 0.5143], ["Ga", 0.1667, 0.8333, 0.5143], ["Ga", 0.0, 0.0, 0.5143], ["Ga", 0.1667, 0.3333, 0.5143], ["Ga", 0.3333, 0.6667, 0.5143], ["Ga", 0.3333, 0.1667, 0.5143], ["Ga", 0.5, 0.5, 0.5143], ["Ga", 0.6667, 0.8333, 0.5143], ["Ga", 0.5, 0.0, 0.5143], ["Ga", 0.6667, 0.3333, 0.5143], ["Ga", 0.8333, 0.6667, 0.5143], ["Ga", 0.8333, 0.1667, 0.5143], ["N", 0.1667, 0.6667, 0.4999], ["N", 0.3333, 1.0, 0.4999], ["N", 0.1667, 0.1667, 0.4999], ["N", 0.3333, 0.5, 0.4999], ["N", 0.5, 0.8333, 0.4999], ["N", 0.5, 0.3333, 0.4999], ["N", 0.6667, 0.6667, 0.4999], ["N", 0.8333, 1.0, 0.4999], ["N", 0.6667, 0.1667, 0.4999], ["N", 0.8333, 0.5, 0.4999], ["N", 0.0, 0.8333, 0.4999], ["N", 1.0, 0.3333, 0.4999], ["Ga", 0.1667, 0.6667, 0.4558], ["Ga", 0.3333, 1.0, 0.4558], ["Ga", 0.1667, 0.1667, 0.4558], ["Ga", 0.3333, 0.5, 0.4558], ["Ga", 0.5, 0.8333, 0.4558], ["Ga", 0.5, 0.3333, 0.4558], ["Ga", 0.6667, 0.6667, 0.4558], ["Ga", 0.8333, 1.0, 0.4558], ["Ga", 0.6667, 0.1667, 0.4558], ["Ga", 0.8333, 0.5, 0.4558], ["Ga", 0.0, 0.8333, 0.4558], ["Ga", 1.0, 0.3333, 0.4558], ["N", 0.0, 0.5, 0.4414], ["N", 0.1667, 0.8333, 0.4414], ["N", 0.0, 0.0, 0.4414], ["N", 0.1667, 0.3333, 0.4414], ["N", 0.3333, 0.6667, 0.4414], ["N", 0.3333, 0.1667, 0.4414], ["N", 0.5, 0.5, 0.4414], ["N", 0.6667, 0.8333, 0.4414], ["N", 0.5, 0.0, 0.4414], ["N", 0.6667, 0.3333, 0.4414], ["N", 0.8333, 0.6667, 0.4414], ["N", 0.8333, 0.1667, 0.4414], ["Ga", 0.0, 0.5, 0.3974], ["Ga", 0.1667, 0.8333, 0.3974], ["Ga", 0.0, 0.0, 0.3974], ["Ga", 0.1667, 0.3333, 0.3974], ["Ga", 0.3333, 0.6667, 0.3974], ["Ga", 0.3333, 0.1667, 0.3974], ["Ga", 0.5, 0.5, 0.3974], ["Ga", 0.6667, 0.8333, 0.3974], ["Ga", 0.5, 0.0, 0.3974], ["Ga", 0.6667, 0.3333, 0.3974], ["Ga", 0.8333, 0.6667, 0.3974], ["Ga", 0.8333, 0.1667, 0.3974], ["N", 0.1667, 0.6667, 0.383], ["N", 0.3333, 1.0, 0.383], ["N", 0.1667, 0.1667, 0.383], ["N", 0.3333, 0.5, 0.383], ["N", 0.5, 0.8333, 0.383], ["N", 0.5, 0.3333, 0.383], ["N", 0.6667, 0.6667, 0.383], ["N", 0.8333, 1.0, 0.383], ["N", 0.6667, 0.1667, 0.383], ["N", 0.8333, 0.5, 0.383], ["N", 0.0, 0.8333, 0.383], ["N", 1.0, 0.3333, 0.383], ["H", 0.3333, 1.0, 0.3601], ["H", 0.1667, 0.1667, 0.3601], ["H", 0.3333, 0.5, 0.3601], ["H", 0.5, 0.8333, 0.3601], ["H", 0.6667, 0.6667, 0.3601], ["H", 0.6667, 0.1667, 0.3601], ["H", 0.8333, 0.5, 0.3601], ["H", 0.0, 0.8333, 0.3601], ["H", 1.0, 0.3333, 0.3601], ["Ga", 0.9918, 0.4974, 0.0008], ["Ga", 0.1648, 0.8296, 0.9987], ["Ga", 0.0014, 0.9998, 0.0008], ["Ga", 0.1675, 0.3355, 0.0013], ["Ga", 0.3283, 0.6613, 0.9991], ["Ga", 0.3306, 0.1634, 0.0019], ["Ga", 0.4999, 0.4974, 0.002], ["Ga", 0.6657, 0.8319, 0.999], ["Ga", 0.5006, 0.0005, 0.9998], ["Ga", 0.6639, 0.3338, 0.9993], ["Ga", 0.8323, 0.6666, 0.9997], ["Ga", 0.8361, 0.1695, 0.0013], ["N", 0.1628, 0.664, 0.0141], ["N", 0.3316, 0.9936, 0.0142], ["N", 0.1647, 0.1661, 0.0153], ["N", 0.3342, 0.5007, 0.0151], ["N", 0.4975, 0.8306, 0.0128], ["N", 0.4974, 0.3307, 0.0156], ["N", 0.665, 0.6677, 0.0148], ["N", 0.8328, 0.9982, 0.0139], ["N", 0.6675, 0.1663, 0.0146], ["N", 0.8288, 0.5, 0.0152], ["N", 0.0028, 0.8349, 0.0143], ["N", 0.0003, 0.3355, 0.0151], ["Ga", 0.1662, 0.6667, 0.058], ["Ga", 0.3329, 0.9983, 0.0582], ["Ga", 0.1664, 0.1666, 0.0588], ["Ga", 0.3336, 0.5005, 0.0586], ["Ga", 0.4996, 0.8328, 0.0575], ["Ga", 0.5002, 0.3332, 0.0588], ["Ga", 0.6668, 0.6672, 0.0584], ["Ga", 0.8331, 0.9994, 0.0582], ["Ga", 0.6666, 0.167, 0.0582], ["Ga", 0.8324, 0.5, 0.0585], ["Ga", 0.0008, 0.8335, 0.0582], ["Ga", 0.0002, 0.334, 0.0587], ["N", 0.0, 0.5, 0.0728], ["N", 0.1667, 0.8333, 0.0728], ["N", 0.0, 0.0, 0.0728], ["N", 0.1667, 0.3333, 0.0728], ["N", 0.3333, 0.6667, 0.0728], ["N", 0.3333, 0.1667, 0.0728], ["N", 0.5, 0.5, 0.0728], ["N", 0.6667, 0.8333, 0.0728], ["N", 0.5, 0.0, 0.0728], ["N", 0.6667, 0.3333, 0.0728], ["N", 0.8333, 0.6667, 0.0728], ["N", 0.8333, 0.1667, 0.0728], ["Ga", 0.0, 0.5, 0.1168], ["Ga", 0.1667, 0.8333, 0.1168], ["Ga", 0.0, 0.0, 0.1168], ["Ga", 0.1667, 0.3333, 0.1168], ["Ga", 0.3333, 0.6667, 0.1168], ["Ga", 0.3333, 0.1667, 0.1168], ["Ga", 0.5, 0.5, 0.1168], ["Ga", 0.6667, 0.8333, 0.1168], ["Ga", 0.5, 0.0, 0.1168], ["Ga", 0.6667, 0.3333, 0.1168], ["Ga", 0.8333, 0.6667, 0.1168], ["Ga", 0.8333, 0.1667, 0.1168], ["N", 0.1667, 0.6667, 0.1312], ["N", 0.3333, 1.0, 0.1312], ["N", 0.1667, 0.1667, 0.1312], ["N", 0.3333, 0.5, 0.1312], ["N", 0.5, 0.8333, 0.1312], ["N", 0.5, 0.3333, 0.1312], ["N", 0.6667, 0.6667, 0.1312], ["N", 0.8333, 1.0, 0.1312], ["N", 0.6667, 0.1667, 0.1312], ["N", 0.8333, 0.5, 0.1312], ["N", 0.0, 0.8333, 0.1312], ["N", 1.0, 0.3333, 0.1312], ["Ga", 0.1667, 0.6667, 0.1753], ["Ga", 0.3333, 1.0, 0.1753], ["Ga", 0.1667, 0.1667, 0.1753], ["Ga", 0.3333, 0.5, 0.1753], ["Ga", 0.5, 0.8333, 0.1753], ["Ga", 0.5, 0.3333, 0.1753], ["Ga", 0.6667, 0.6667, 0.1753], ["Ga", 0.8333, 1.0, 0.1753], ["Ga", 0.6667, 0.1667, 0.1753], ["Ga", 0.8333, 0.5, 0.1753], ["Ga", 0.0, 0.8333, 0.1753], ["Ga", 1.0, 0.3333, 0.1753], ["N", 0.0, 0.5, 0.1896], ["N", 0.1667, 0.8333, 0.1896], ["N", 0.0, 0.0, 0.1896], ["N", 0.1667, 0.3333, 0.1896], ["N", 0.3333, 0.6667, 0.1896], ["N", 0.3333, 0.1667, 0.1896], ["N", 0.5, 0.5, 0.1896], ["N", 0.6667, 0.8333, 0.1896], ["N", 0.5, 0.0, 0.1896], ["N", 0.6667, 0.3333, 0.1896], ["N", 0.8333, 0.6667, 0.1896], ["N", 0.8333, 0.1667, 0.1896], ["Ga", 0.0, 0.5, 0.2337], ["Ga", 0.1667, 0.8333, 0.2337], ["Ga", 0.0, 0.0, 0.2337], ["Ga", 0.1667, 0.3333, 0.2337], ["Ga", 0.3333, 0.6667, 0.2337], ["Ga", 0.3333, 0.1667, 0.2337], ["Ga", 0.5, 0.5, 0.2337], ["Ga", 0.6667, 0.8333, 0.2337], ["Ga", 0.5, 0.0, 0.2337], ["Ga", 0.6667, 0.3333, 0.2337], ["Ga", 0.8333, 0.6667, 0.2337], ["Ga", 0.8333, 0.1667, 0.2337], ["N", 0.1667, 0.6667, 0.2481], ["N", 0.3333, 1.0, 0.2481], ["N", 0.1667, 0.1667, 0.2481], ["N", 0.3333, 0.5, 0.2481], ["N", 0.5, 0.8333, 0.2481], ["N", 0.5, 0.3333, 0.2481], ["N", 0.6667, 0.6667, 0.2481], ["N", 0.8333, 1.0, 0.2481], ["N", 0.6667, 0.1667, 0.2481], ["N", 0.8333, 0.5, 0.2481], ["N", 0.0, 0.8333, 0.2481], ["N", 1.0, 0.3333, 0.2481], ["H", 0.3333, 1.0, 0.271], ["H", 0.1667, 0.1667, 0.271], ["H", 0.3333, 0.5, 0.271], ["H", 0.5, 0.8333, 0.271], ["H", 0.6667, 0.6667, 0.271], ["H", 0.6667, 0.1667, 0.271], ["H", 0.8333, 0.5, 0.271], ["H", 0.0, 0.8333, 0.271], ["H", 1.0, 0.3333, 0.271], ["Nb", 0.0366, 0.1777, 0.9365], ["Nb", 0.4396, 0.7274, 0.8849], ["O", 0.6311, 0.3219, 0.6727], ["O", 0.1011, 0.6622, 0.7314], ["Nb", 0.9354, 0.1383, 0.8656], ["O", 0.4908, 0.6917, 0.7241], ["O", 0.0282, 0.7181, 0.7806], ["O", 0.513, 0.558, 0.7854], ["Hf", 0.6867, 0.0246, 0.9338], ["Hf", 0.1082, 0.8555, 0.8142], ["Nb", 0.5617, 0.0883, 0.8734], ["O", 0.3841, 0.4165, 0.7322], ["O", 0.8019, 0.8746, 0.7301], ["Hf", 0.7659, 0.337, 0.8183], ["Hf", 0.6697, 0.5127, 0.6984], ["N", 0.3973, 0.0582, 0.8933], ["N", 0.9496, 0.3979, 0.7898], ["N", 0.4686, 0.6083, 0.9096], ["Nb", 0.8233, 0.9749, 0.6926], ["O", 0.1556, 0.4672, 0.8347], ["O", 0.3158, 0.0626, 0.7237], ["O", 0.8576, 0.1667, 0.9594], ["O", 0.4268, 0.6397, 0.8492], ["O", 0.3041, 0.9159, 0.7894], ["Hf", 0.9303, 0.5323, 0.7606], ["O", 0.013, 0.4584, 0.9046], ["O", 0.0675, 0.1508, 0.8381], ["O", 0.3483, 0.3028, 0.8459], ["O", 0.0109, 0.4877, 0.672], ["N", 0.8314, 0.695, 0.959], ["O", 0.9684, 0.4924, 0.9591], ["O", 0.1295, 0.98, 0.9004], ["Hf", 0.9717, 0.9956, 0.7575], ["O", 0.703, 0.0277, 0.7127], ["O", 0.1527, 0.74, 0.8429], ["N", 0.0412, 0.13, 0.7185], ["O", 0.8889, 0.1673, 0.6703], ["N", 0.1464, 0.2467, 0.9007], ["N", 0.885, 0.2511, 0.8435], ["Hf", 0.2201, 0.8631, 0.748], ["O", 0.8356, 0.6435, 0.6709], ["Nb", 0.0243, 0.2912, 0.806], ["Hf", 0.0266, 0.3024, 0.7027], ["Hf", 0.2141, 0.8734, 0.879], ["N", 0.2119, 0.3381, 0.7925], ["N", 0.6816, 0.1919, 0.9085], ["O", 0.139, 0.7979, 0.9556], ["Nb", 0.8259, 0.626, 0.8709], ["O", 0.4181, 0.3014, 0.9112], ["O", 0.3625, 0.6853, 0.6736], ["O", 0.329, 0.1567, 0.6724], ["Nb", 0.7302, 0.1306, 0.7537], ["O", 0.7338, 0.4445, 0.7822], ["O", 0.3732, 0.8618, 0.7275], ["Hf", 0.0081, 0.6437, 0.6923], ["O", 0.0234, 0.7104, 0.899], ["O", 0.503, 0.5022, 0.9601], ["O", 0.7925, 0.9631, 0.8533], ["O", 0.5853, 0.1435, 0.734], ["Hf", 0.5396, 0.4113, 0.7643], ["O", 0.2305, 0.0167, 0.8448], ["Hf", 0.8053, 0.3932, 0.9265], ["Hf", 0.6689, 0.6717, 0.9344], ["O", 0.5953, 0.7969, 0.8071], ["N", 0.1709, 0.3286, 0.9591], ["O", 0.2884, 0.6312, 0.9585], ["O", 0.6664, 0.6001, 0.7375], ["O", 0.2005, 0.362, 0.6732], ["N", 0.672, 0.8487, 0.6707], ["O", 0.6604, 0.14, 0.7927], ["Hf", 0.3462, 0.4186, 0.9298], ["O", 0.6657, 0.8407, 0.9557], ["O", 0.1396, 0.8376, 0.6736], ["O", 0.908, 0.1248, 0.7778], ["O", 0.0595, 0.8942, 0.7307], ["N", 0.422, 0.2399, 0.7882], ["O", 0.4803, 0.9306, 0.8442], ["Hf", 0.1412, 0.6297, 0.9347], ["O", 0.7353, 0.5107, 0.9059], ["O", 0.4979, 0.0198, 0.6737], ["O", 0.8799, 0.2888, 0.7331], ["O", 0.8675, 0.0857, 0.9078], ["Hf", 0.073, 0.5446, 0.8629], ["N", 0.8742, 0.5077, 0.8497], ["Nb", 0.2683, 0.2061, 0.8089], ["O", 0.8418, 0.5189, 0.7194], ["Hf", 0.501, 0.853, 0.6991], ["O", 0.3315, 0.143, 0.9617], ["O", 0.5789, 0.9172, 0.8968], ["O", 0.5076, 0.5125, 0.6742], ["Hf", 0.2738, 0.174, 0.8804], ["O", 0.1816, 0.4741, 0.7218], ["Hf", 0.7583, 0.8051, 0.8279], ["Nb", 0.4879, 0.1634, 0.7009], ["O", 0.1191, 0.0202, 0.7886], ["O", 0.8207, 0.7813, 0.904], ["Hf", 0.9908, 0.8343, 0.9318], ["O", 0.9402, 0.8013, 0.8421], ["N", 0.6574, 0.3284, 0.9577], ["O", 0.6785, 0.6223, 0.85], ["O", 0.6111, 0.9259, 0.7616], ["Hf", 0.6334, 0.7458, 0.7608], ["Hf", 0.4853, 0.1737, 0.9361], ["Hf", 0.4807, 0.8994, 0.7994], ["O", 0.0163, 0.0107, 0.9569], ["Hf", 0.1459, 0.0365, 0.6973], ["O", 0.34, 0.697, 0.7892], ["Hf", 0.3481, 0.5494, 0.8099], ["Nb", 0.35, 0.5121, 0.7046], ["N", 0.2582, 0.7056, 0.8933], ["O", 0.9805, 0.9711, 0.6683], ["O", 0.5445, 0.3348, 0.7221], ["O", 0.5233, 0.0195, 0.9576], ["O", 0.6058, 0.2335, 0.8472], ["O", 0.8254, 0.8264, 0.7848]]}, "definitions": "The barrier for holes is the channel's valence edge less the insulator's, and that for electrons is the insulator's conduction edge less the channel's. By our own rule, the glass's valence edge passes over one filled level for every 20 anions, which in oxides usually puts it 0.2 to 0.7 eV under the highest, and with nitrogen can put it further. Its conduction edge passes over up to as many empty levels that are spread over fewer than ten atoms.", "run_times": ["r²SCAN and HSE06 on the channel's crystal (4 atoms): 11 s on 16 vCPUs (Intel Xeon).", "melt, quench and vibrations of the glass with PET-MAD, 6 runs (100 atoms): 852 to 2,712 s each on 4 vCPUs (AMD EPYC, Intel Xeon).", "r²SCAN relaxation of the glass in the DFT code, 6 runs (100 atoms): 165 to 1,984 s each on 16 vCPUs (AMD EPYC, Intel Xeon).", "levels of the glass in the DFT code, once with HSE06 and twice with dielectric-dependent PBE0, 6 runs (100 atoms): 348 to 822 s each on 16 vCPUs (AMD EPYC, Intel Xeon).", "melt and quench of the insulator on the channel with PET-MAD, 10 runs (283 atoms): 808 to 1,957 s each on 16 vCPUs (AMD EPYC, Intel Xeon).", "r²SCAN relaxation of the stack in the DFT code, 10 runs (373 atoms): 467 to 1,221 s each on 16 vCPUs (Intel Xeon)."]}